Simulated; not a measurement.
{"material": "amorphous Al₅₉Ba₁₉Sr₁₅Ca₇ oxynitride with 29% N", "family": "silicate glasses and oxynitrides", "design": {"base": "Al", "second": "Ba", "second_percent": 19, "third": "Sr", "third_percent": 15, "fourth": "Ca", "fourth_percent": 7, "nitrogen": 29}, "nominal_atomic_percent": {"Al": 27.69, "Ba": 8.92, "Ca": 3.28, "N": 15.39, "O": 37.68, "Sr": 7.04}, "method": "One cell of this glass, which learned potentials quenched from the melt and DFT then relaxed. One cell's values scatter about the glass's. Springs kept the hot anions from pairing. So fast a quench leaves more disorder than a real glass has, and the composition may really crystallise or unmix. VASP then calculated the cells in r²SCAN+rVV10 at one k-point, without spin. A cell counts as relaxed if no force is over 0.15 eV/Å. A learned potential proposes how the ions follow a strain or a field, and directions in which it slides are pinned. That can leave one cell's modulus a fifth too high. The moduli are Voigt's averages, an upper bound. Neighbours are counted within 1.32 times the cation's usual distance to its three nearest anions, and their means are over the cations. The mean bond length averages each kind of bond's median. The formation energy is from the elements' crystals and molecules, whose runs had their own cutoff and k-meshes, with no correction. The electrons' responses are plain r²SCAN's. The spectrum is of independent electrons on a finer mesh, with the empty bands raised by HSE06's shift. Tauc's line is fitted where α is 30,000 to 200,000 per cm, and no gap is given where it ends well below the cells' lowest transitions. The index is at 633 nm, from ε∞ in a finite field, with that spectrum's dispersion.", "check_against_measurements": {"summary": "Against measurements on dense films and bulk glasses of oxides and oxynitrides, this method's mean error, and its root-mean-square error in a change, were: density 1% low and 5% (45 cases); Young's modulus 18% low and 21% (29 cases); index 1% high and 3% (34 cases); dielectric constant κ 3% low and 37% (76 cases); Tauc gap 13% low and 23% (31 cases, and 1 with no value). Over amorphous materials of all sorts, they were 1% high and 2% for 50 bond lengths, and 1% high and 13% for 53 coordination numbers. No formation energy or thermal conductivity was compared.", "properties": {"density": {"bar": "met", "least_change_taken_as_resolved": "12%"}, "Young's modulus": {"bar": "missed, with an error in a change of 21% (23% among films), against a bar of 11% and 64% for predicting no change", "least_change_taken_as_resolved": "26%"}, "refractive index": {"bar": "missed, with an error in a change of 4.1% among films, against a bar of 3.5% and 19% for predicting no change", "least_change_taken_as_resolved": "7%"}, "dielectric constant κ": {"bar": "missed, with an error in a change of 37% (45% among films), against a bar of 15% and 90% for predicting no change", "least_change_taken_as_resolved": "45%"}, "Tauc gap": {"bar": "missed, with an error in a change of 23%, against a bar of 9% and 39% for predicting no change", "least_change_taken_as_resolved": "26%"}, "mean bond length": {"bar": "missed, with an error in a change of 2.7% among films, against a bar of 2% and 22% for predicting no change", "least_change_taken_as_resolved": "4%"}, "mean coordination number": {"bar": "missed, with an error in a change of 13% (15% among films), against a bar of 10% and 69% for predicting no change", "least_change_taken_as_resolved": "17%"}}}, "atoms_in_the_cell": {"Al": 27, "Ba": 9, "Ca": 3, "N": 15, "O": 37, "Sr": 7}, "density_g_per_cm3": 4.016, "youngs_modulus_gpa": 90.656, "mean_coordination": 5.022, "mean_bond_length_angstrom": 2.31, "formation_energy_ev_per_atom": -2.588, "static_dielectric_constant": 13.259, "refractive_index": 1.897, "tauc_gap_ev": 3.51, "bulk_modulus_gpa": 73.284, "shear_modulus_gpa": 35.034, "electronic_dielectric_constant": 3.468, "hse06_gap_between_levels_at_gamma_ev": 2.724, "failures": [], "structure_from_the_learned_potential": {"cubic_cell_side_angstrom": 11.312, "positions_angstrom": {"Al": [[0.746, 9.94, 3.468], [4.995, 10.433, 7.883], [7.466, 1.628, 1.118], [7.123, 8.749, 9.395], [4.006, 7.477, 6.705], [7.421, 3.447, 2.779], [0.844, 4.967, 0.622], [8.13, 6.545, 1.979], [3.029, 10.88, 1.673], [4.061, 2.568, 1.452], [6.983, 7.781, 7.068], [2.198, 1.469, 4.061], [9.768, 3.526, 8.162], [7.686, 10.746, 6.773], [3.212, 0.848, 9.956], [7.141, 2.732, 6.377], [0.811, 4.234, 3.489], [2.971, 6.315, 1.587], [0.266, 0.646, 9.107], [5.325, 8.38, 0.998], [2.158, 7.131, 4.215], [3.503, 4.175, 10.845], [9.198, 3.989, 0.181], [11.155, 6.929, 2.741], [4.218, 4.423, 7.9], [10.099, 9.706, 8.747], [4.108, 1.987, 6.757]], "Ba": [[5.52, 8.728, 4.016], [4.723, 4.778, 4.49], [5.685, 0.763, 3.897], [0.102, 1.568, 1.452], [1.333, 8.898, 10.949], [8.732, 9.661, 1.012], [0.745, 6.865, 6.981], [8.905, 5.314, 5.138], [9.773, 1.331, 4.885]], "Ca": [[1.59, 3.634, 6.136], [8.778, 1.048, 9.094], [1.133, 3.598, 9.27]], "N": [[3.557, 2.379, 10.922], [0.598, 8.114, 4.012], [3.205, 1.248, 2.474], [1.114, 6.623, 1.387], [8.77, 3.381, 6.736], [0.704, 2.578, 4.288], [10.543, 10.957, 10.105], [3.384, 5.937, 7.404], [8.506, 5.67, 0.393], [6.017, 8.948, 10.74], [5.452, 3.307, 6.97], [5.942, 2.736, 1.758], [6.662, 9.587, 7.752], [8.79, 2.796, 1.62], [6.635, 7.641, 2.012]], "O": [[7.396, 1.138, 10.748], [4.322, 0.203, 6.592], [8.562, 7.467, 6.429], [3.796, 4.59, 1.282], [4.444, 9.771, 1.89], [3.333, 2.324, 5.199], [3.006, 3.027, 7.86], [1.688, 11.094, 4.507], [2.907, 8.079, 5.508], [1.315, 3.828, 1.869], [11.012, 4.798, 8.006], [10.451, 10.661, 3.305], [7.55, 10.434, 5.069], [7.229, 0.107, 1.954], [3.99, 7.249, 0.502], [10.961, 3.971, 11.107], [5.647, 7.214, 6.067], [3.541, 6.809, 3.171], [2.06, 5.094, 10.572], [4.73, 0.371, 9.143], [3.93, 8.94, 7.83], [9.484, 7.547, 2.564], [7.383, 5.184, 3.025], [8.758, 3.54, 9.68], [7.195, 2.822, 4.497], [0.285, 8.936, 8.227], [10.877, 2.087, 8.439], [1.476, 10.11, 1.887], [1.927, 0.581, 8.767], [2.983, 10.932, 11.196], [7.215, 1.098, 7.158], [9.376, 10.658, 7.398], [1.834, 5.336, 4.62], [8.896, 8.713, 9.591], [10.757, 5.327, 3.428], [4.762, 4.681, 9.682], [6.834, 7.074, 8.698]], "Sr": [[6.066, 5.368, 0.635], [5.523, 11.131, 0.087], [9.4, 8.933, 4.662], [4.486, 7.201, 9.517], [2.097, 10.222, 6.69], [9.003, 6.239, 9.382], [6.063, 2.561, 9.418]]}}, "structure_relaxed_by_dft": {"cubic_cell_side_angstrom": 11.311, "positions_angstrom": {"Al": [[0.739, 9.945, 3.469], [4.998, 10.43, 7.889], [7.479, 1.628, 1.129], [7.112, 8.742, 9.389], [3.991, 7.461, 6.704], [7.419, 3.454, 2.774], [0.844, 4.967, 0.62], [8.133, 6.55, 1.976], [3.027, 10.888, 1.675], [4.072, 2.574, 1.459], [6.973, 7.768, 7.06], [2.196, 1.475, 4.069], [9.769, 3.513, 8.175], [7.683, 10.729, 6.762], [3.224, 0.86, 9.958], [7.133, 2.725, 6.379], [0.809, 4.242, 3.493], [2.98, 6.311, 1.587], [0.262, 0.639, 9.129], [5.324, 8.392, 0.995], [2.167, 7.144, 4.208], [3.509, 4.175, 10.842], [9.199, 3.988, 0.183], [11.154, 6.935, 2.734], [4.216, 4.42, 7.898], [10.094, 9.689, 8.756], [4.111, 1.982, 6.764]], "Ba": [[5.514, 8.72, 4.016], [4.755, 4.78, 4.473], [5.687, 0.756, 3.905], [0.095, 1.574, 1.465], [1.352, 8.917, 10.935], [8.755, 9.671, 1.004], [0.71, 6.86, 6.963], [8.904, 5.29, 5.144], [9.749, 1.34, 4.86]], "Ca": [[1.629, 3.666, 6.136], [8.766, 1.033, 9.074], [1.128, 3.593, 9.267]], "N": [[3.584, 2.378, 10.935], [0.599, 8.123, 4.002], [3.209, 1.255, 2.479], [1.12, 6.625, 1.386], [8.762, 3.365, 6.749], [0.701, 2.588, 4.295], [10.529, 10.938, 10.111], [3.352, 5.916, 7.39], [8.506, 5.67, 0.387], [5.993, 8.959, 10.725], [5.454, 3.31, 6.969], [5.956, 2.734, 1.756], [6.659, 9.572, 7.744], [8.798, 2.802, 1.635], [6.649, 7.659, 2.005]], "O": [[7.417, 1.133, 10.756], [4.319, 0.196, 6.596], [8.555, 7.457, 6.416], [3.809, 4.587, 1.284], [4.441, 9.778, 1.888], [3.339, 2.321, 5.202], [3.014, 3.013, 7.871], [1.67, 11.103, 4.517], [2.906, 8.085, 5.507], [1.316, 3.834, 1.874], [11.006, 4.787, 8.004], [10.441, 10.667, 3.297], [7.534, 10.416, 5.057], [7.242, 0.106, 1.97], [4.013, 7.234, 0.506], [10.962, 3.966, 11.108], [5.633, 7.197, 6.062], [3.552, 6.816, 3.17], [2.059, 5.081, 10.573], [4.74, 0.377, 9.144], [3.936, 8.931, 7.827], [9.488, 7.55, 2.547], [7.374, 5.195, 3.02], [8.754, 3.53, 9.691], [7.189, 2.838, 4.5], [0.29, 8.917, 8.258], [10.868, 2.08, 8.475], [1.469, 10.132, 1.886], [1.923, 0.582, 8.788], [2.987, 10.945, 11.199], [7.209, 1.083, 7.133], [9.374, 10.636, 7.392], [1.832, 5.354, 4.6], [8.881, 8.698, 9.588], [10.752, 5.337, 3.425], [4.759, 4.685, 9.673], [6.816, 7.069, 8.692]], "Sr": [[6.063, 5.395, 0.632], [5.524, 11.148, 0.094], [9.37, 8.926, 4.628], [4.461, 7.194, 9.516], [2.107, 10.218, 6.698], [8.985, 6.22, 9.366], [6.099, 2.595, 9.425]]}}, "run_times": ["melt and quench on the learned potential PET-MAD-S 1.6 (with VASP's single points, to correct its pressure), 6 runs (96 to 102 atoms): 7,490 to 10,881 s each on 4 vCPUs (AMD EPYC).", "r²SCAN+rVV10 relaxation in VASP, 6 runs (96 to 102 atoms): 271 to 1,479 s each on 16 vCPUs (AMD EPYC, Intel Xeon).", "r²SCAN response to a field in VASP, 4 runs (98 to 102 atoms): 1,295 to 2,356 s each on 16 vCPUs (AMD EPYC, Intel Xeon).", "r²SCAN+rVV10 force constants in VASP, 4 runs (98 to 102 atoms): 631 to 1,207 s each on 16 vCPUs (AMD EPYC, Intel Xeon).", "r²SCAN+rVV10 elastic constants in VASP, 6 runs (96 to 102 atoms): 733 to 1,125 s each on 16 vCPUs (AMD EPYC, Intel Xeon).", "HSE06 levels in VASP, 4 runs (98 to 102 atoms): 225 to 269 s each on 16 vCPUs (AMD EPYC, Intel Xeon).", "r²SCAN optical spectrum in VASP, 4 runs (98 to 102 atoms): 482 to 1,055 s each on 16 vCPUs (AMD EPYC, Intel Xeon)."]}